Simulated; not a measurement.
{"formula": "CuOsBr6", "space_group": "C2/m", "property": "band gap", "method": {"name": "HSE06, without phonons or spin–orbit coupling", "program": "dft", "known_error": "In our tests on 44 magnetic insulators of 3d metals, HSE06 missed the measured gap, mostly an edge of absorption, by 0.7 eV on average, and was usually too wide."}, "notes": ["Whether the gap is direct is judged in the zone of the magnetic cell, which is 4 times as large as the crystal's primitive cell and folds its bands.", "Spin–orbit coupling, which is left out, may change this gap.", "The remaining notes are on the crystal's structure and ground state.", "r²SCAN binds monovalent Cu in halides too weakly against divalent Cu and the metal, by 0.3 to 0.5 eV for each Cu atom in our tests against measurement. So it makes the real CuCl, CuBr and CuI unstable, and halides with less Cu too stable.", "The magnetic orders were compared without spin–orbit coupling, which is strong on Os, and can change which is lowest.", "r²SCAN+rVV10 can choose the wrong magnetic order, or give one to a crystal that really has none."], "caution": "The crystal's structure or ground state is in some doubt; see the notes after the results.", "values": {"band_gap_eV": 1.63, "gap_type": "indirect", "least_direct_gap_eV": 1.67, "band_gap_with_spin_orbit_eV": null}, "structure": {"cell": {"a": 6.582, "b": 10.798, "c": 7.226, "beta": 123.04}, "sites": [["Cu", "2a", 0, 0, 0], ["Os", "2c", 0, 0, 0.5], ["Br", "4i", 0.4397, 0, 0.7195], ["Br", "8j", 0.003, 0.1554, 0.243]], "relaxed_in": "r²SCAN+rVV10", "starting_structure": "a calculated one from the Alexandria database"}, "ground_state": {"method": "r²SCAN+rVV10", "program": "dft", "energy_above_hull_meV_per_atom": 17, "band_gap_eV": 0.46, "band_gap_with_spin_orbit_eV": 0.45, "magnetic_order": "antiferromagnetic"}, "notes_on_the_results": {"notes": ["HSE06 with spin–orbit coupling isn't set up here for magnets. The change that the coupling makes in r²SCAN+rVV10 would leave a gap of 1.62 eV, but what it does to this partly filled shell there needn't hold in HSE06.", "The remaining notes are on the crystal's structure and ground state.", "The crystal's relaxation moved far from the starting structure."]}, "run_times": {"this_property": ["HSE06 single point with band energies (32 atoms, 8 k-points, bands at 8 k-points, spin-polarised): 85 s on 32 vCPUs (Intel Xeon)."]}}